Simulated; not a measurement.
{"formula": "As2S3", "space_group": "P2_1/c", "property": "the gap and the moments in a hybrid functional", "method": {"name": "a hybrid functional, starting from the crystal as relaxed in r²SCAN+rVV10", "program": "dft", "settings": {"hybrid": "r2SCAN0"}, "run_in": "r²SCAN0", "as_run": ["The DFT code calculated the crystal as relaxed in r²SCAN+rVV10, with no atom moved, in r²SCAN0, which has 25% exact exchange at every range, with the rest of exchange and correlation from r²SCAN."], "in_general": "Bands and any moments are made self-consistent in the hybrid from the ground state's magnetic order, with atoms held and without spin–orbit coupling. The less a crystal screens, the more exact exchange it needs. In our tests against 125 nonmagnetic solids' measured gaps, HSE06 was mostly nearer where PBE0 gave under 5 eV, which averaged 0.5 too wide. PBE0 was nearer above. Beyond 6.5 eV both fell short. The DFT code gives the levels and the moments, and our own scripts find the band edges among them."}, "notes": ["The DFT code calculated the crystal as relaxed in r²SCAN+rVV10, with no atom moved, in r²SCAN0, which has 25% exact exchange at every range, with the rest of exchange and correlation from r²SCAN."], "values": {"band_gap_by_r²SCAN0_in_eV": 3.58}, "structure": {"cell": {"a": 4.28, "b": 9.634, "c": 12.196, "beta": 110.06}, "sites": [["As", "4e", 0.0988, 0.3074, 0.2342], ["As", "4e", 0.3759, 0.179, 0.0129], ["S", "4e", 0.0572, 0.706, 0.1224], ["S", "4e", 0.1669, 0.1027, 0.1516], ["S", "4e", 0.3868, 0.6222, 0.9006]], "relaxed_in": "r²SCAN+rVV10", "starting_structure": "a measured one from the Crystallography Open Database"}, "notes_on_the_results": {"notes": ["Band gap (r²SCAN0): 3.58 eV, indirect, from the zone-boundary point k = (0.5, 0, 0) to a point near k = (0.07, 0.29, −0.31). The least direct gap is 3.81 eV, at Γ. r²SCAN+rVV10's own gap is 2.08 eV, and its least direct gap is 2.35 eV. Here k is in the reciprocal axes of the conventional cell."]}, "run_times": {"this_calculation": ["r²SCAN0 single point with band energies (20 atoms, 24 k-points, bands at 5 k-points): 6.7 min on 16 vCPUs (Intel Xeon)."]}}